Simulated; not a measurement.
{"material": "CaSi on Ga₂AsSb(001)", "family": "semiconductors under one contact", "design": {"semiconductor": "Ga2AsSb", "face": "(001)", "contact": "CaSi"}, "name": "CaSi on Ga₂AsSb(001)", "semiconductor": "Ga2AsSb", "semiconductor_face": "(001)", "contact": "CaSi", "contact_structure": "CrB type", "contact_space_group": "Cmcm", "spin": "none, so any magnetic order is left out", "terminating_element": null, "segregated_element": null, "method": "Periodic cells of alternating semiconductor and contact, each with two interfaces and its own orientation of the contact, which takes the strain. The learned potential PET-MAD chose each cell's endings and arrangement. Our DFT code then relaxed all but the semiconductor's middle in r²SCAN (PAW, 480 eV). A barrier joins r²SCAN's Fermi level to the bulk's HSE06 band edges through the electrostatic potential in that middle, with spin–orbit coupling in the valence edge. It and the interface energy are means of the cell's two interfaces. The interface energy is against the bulk semiconductor and the strained contact, whose strain energy is the learned potential's, at the chemical potentials given, which are in the middle of any range that is left free, and against the pure element for any added atoms. That with no reservoir has each cell at the potentials that favour it least, of those that the two crystals allow with the difference between the two mixed elements held as given. A relaxation has settled once its forces are under 0.12 eV/Å and the next step promises under 0.03 eV, or once they are under 0.35 eV/Å and two steps have gained under 0.03 eV.", "check_against_measurements": {"summary": "The calculated electron barriers were compared with 84 published values, for cleanly laid metals and a few silicides on 16 semiconductors, and their difference between two semiconductors under one contact was 0.42 eV off (root mean square), or 0.38 eV without two partly finished cases. Diamond, SiC, GaN and ZnO were then set aside, as their barriers had been 0.6 to 1.2 eV off in separate checks of changing the contact, and on the other eleven it was 0.30 eV off, against 0.58 eV for predicting none, with barriers that were 0.16 eV too low on average, and nearly 0.4 eV on ZnS, ZnTe and CdTe. The difference between two contacts on one III–V crystal was worse than predicting none, and so was that between two nitrides or other such compounds on Si or Ge. On Ge, counting a later comparison, six of the seven contacts that were calculated under 0.35 eV measure 0.49 to 0.60. The ordered alloys, InAs, GaSb, AlSb, AlP, BP, BAs, BeTe, CdSe, the polar faces of CdS, compound contacts on any of these but Si and Ge, hole barriers, interface energies and the effect of changing the face are unchecked.", "properties": {"electron barrier": {"bar": "missed, with an error in a change of 0.42 eV, against a bar of 0.40 and 1.50 for predicting no change, once two partly finished cases are counted", "least_change_taken_as_resolved": "0.45 eV"}}, "failed": {"a barrier's change between two contacts on one III–V crystal": "an error in a change of 0.22 eV, against a bar of 0.40 and 0.17 for predicting no change", "a barrier's change between two nitrides or other such compounds on Si or Ge": "an error in a change of 0.36 eV, against a bar of 0.40 and 0.26 for predicting no change"}}, "notes": ["arsenic's chemical potential is against its layers as r²SCAN relaxed them, which lie much further apart than in grey arsenic", "every interface is clean and at 0 K; the search lets the outer 3 to 4 Å of each crystal mix, which for a reactive metal can take up most or all of the contact, as that may be only 11 Å thick", "the search is short and can miss the lowest arrangement, and the barriers have no image lowering or band bending", "the k-mesh is shifted to leave out the zone's centre, so states at a band's very edge aren't sampled; a negative barrier means that the Fermi level lies in the band, and its size is rough", "VASP supplied the band edges' small steps from the k-mesh to the true extrema, and the spin–orbit shift", "the two mixed elements' chemical potentials differ as the energies of formation of GaAs and GaSb do, or as nearly as the contact allows", "Ga₂AsSb is an ordered crystal, which stands for the alloy with equal parts", "a parent compound's calculated gap is 0.2 to 0.4 eV too narrow, so this crystal's is probably narrower than the real alloy's"], "caution": "Some of these results are doubtful; see the notes after them.", "electron_barrier_eV": -0.13, "hole_barrier_eV": 0.55, "hse06_band_gap_eV": 0.41, "interface_energy_J_per_m2": -0.39, "interface_energy_with_no_reservoir_J_per_m2": 0.26, "values_are": "means over the cells", "cells_without_a_result": 0, "barrier_standard_error_eV": 0.1, "barrier_standard_error_is": "from the difference between a cell's two interfaces", "chemical_potentials_against_the_elements_eV": {"Ga": -0.2, "As": -0.63, "Sb": -0.2, "Ca": -0.61, "Si": -0.61}, "cells": [{"contact_face": "(110)", "contact_strains_percent": [1.6, 0.9], "area_angstrom2": 69.7, "formula": "As20Ca28Ga32Sb16Si18", "electron_barrier_eV": -0.29, "hole_barrier_eV": 0.7, "interface_energy_J_per_m2": -0.48, "rough_electron_barriers_at_the_semiconductors_upper_and_lower_faces_from_the_field_in_its_middle_eV": [-0.48, -0.11], "depth_of_the_deepest_atom_whose_bonding_differs_from_the_bulks_angstrom": 4.3, "k_mesh": [4, 2, 1], "largest_force_eV_per_angstrom": 0.091, "relaxation_settled": true, "thickest_mixed_layer_angstrom": 3.2, "contact_atoms": 46, "contact_atoms_over_3.6_angstrom_from_the_semiconductors": 29, "structure_from_the_learned_potential": {"lattice_angstrom": [[4.176, 4.176, 0.0], [-8.351, 8.351, 0.0], [3.383, -3.488, 41.131]], "species": ["Si", "Si", "Si", "Si", "Si", "Si", "Ca", "Ca", "Ca", "Ca", "Ca", "Ca", "As", "As", "As", "Ca", "Ga", "As", "Ga", "Ga", "Ca", "Ga", "Sb", "Sb", "Sb", "Sb", "Ga", "Ga", "Ga", "Ga", "As", "As", "As", "As", "Ga", "Ga", "Ga", "Ga", "Sb", "Sb", "Sb", "Sb", "Ga", "Ga", "Ga", "Ga", "As", "As", "As", "As", "Ga", "Ga", "Ga", "Ga", "Sb", "Sb", "Sb", "Sb", "Ga", "Ga", "Ga", "Ga", "As", "As", "As", "As", "Ga", "Ga", "Ga", "Ga", "Sb", "Sb", "Sb", "Sb", "Ga", "Ga", "Ga", "Ca", "Ga", "Ca", "Ca", "Ca", "As", "As", "As", "Ca", "As", "Ca", "Ca", "Ca", "Si", "Si", "Si", "Si", "Si", "Si", "Ca", "Ca", "Ca", "Ca", "Ca", "Ca", "Si", "Si", "Si", "Si", "Si", "Si", "Ca", "Ca", "Ca", "Ca", "Ca", "Ca"], "cartesian_positions_angstrom": [[-2.463, 4.777, -18.138], [-5.255, 7.614, -18.118], [0.246, 2.0, -18.111], [-4.803, 5.234, -17.587], [-7.669, 8.001, -17.534], [-2.097, 2.398, -17.46], [-5.633, 10.15, -16.48], [-0.017, 4.447, -16.331], [-2.711, 7.332, -16.32], [-6.031, 6.711, -15.358], [-3.592, 3.821, -15.197], [-0.503, 1.124, -14.914], [-1.548, 5.576, -14.153], [1.613, 3.31, -13.999], [-1.677, 8.856, -13.348], [-4.35, 9.946, -13.274], [0.942, 5.66, -13.307], [-6.721, 8.349, -13.147], [-2.008, 6.896, -12.048], [1.592, 2.062, -11.757], [-2.075, 3.904, -11.82], [-6.169, 6.487, -11.675], [0.043, 6.145, -10.455], [-4.027, 6.34, -10.295], [-4.308, 10.448, -10.244], [-0.372, 2.047, -10.146], [0.042, 8.278, -8.747], [0.032, 4.132, -8.635], [-4.191, 12.506, -8.621], [-4.157, 8.375, -8.631], [-2.045, 8.369, -7.327], [-6.259, 8.339, -7.288], [2.089, 4.181, -7.25], [-2.086, 4.193, -7.301], [-2.092, 6.28, -5.912], [-6.254, 6.264, -5.903], [-6.269, 10.432, -5.894], [2.087, 6.286, -5.897], [0.0, 6.264, -4.326], [-4.176, 6.264, -4.326], [-4.176, 10.439, -4.326], [0.0, 2.088, -4.326], [-4.176, 4.176, -2.748], [-4.176, 8.351, -2.748], [0.0, 0.0, -2.748], [0.0, 4.176, -2.748], [-2.088, 8.351, -1.374], [-6.264, 8.351, -1.374], [2.088, 4.176, -1.374], [-2.088, 4.176, -1.374], [-2.088, 6.264, 0.0], [-6.264, 6.264, 0.0], [-6.264, 10.439, 0.0], [2.088, 6.264, 0.0], [0.0, 6.264, 1.579], [-4.176, 6.264, 1.579], [-4.176, 10.439, 1.579], [0.0, 2.088, 1.579], [-4.176, 4.176, 3.158], [-4.176, 8.351, 3.158], [0.0, 0.0, 3.158], [0.0, 4.176, 3.158], [-2.088, 8.351, 4.531], [-6.264, 8.351, 4.531], [2.088, 4.176, 4.531], [-2.088, 4.176, 4.531], [-1.992, 6.295, 5.871], [-6.299, 6.259, 5.945], [-6.232, 10.445, 5.879], [2.012, 6.228, 5.898], [-0.029, 1.998, 7.404], [-4.074, 6.439, 7.466], [-0.007, 6.291, 7.623], [-4.244, 10.324, 7.627], [-0.84, 4.082, 8.907], [-3.258, 4.325, 8.911], [3.937, 4.16, 9.282], [-1.838, 9.583, 9.473], [-4.241, 8.083, 9.671], [1.728, 2.376, 9.884], [1.695, 5.886, 10.574], [-1.778, 6.456, 12.039], [-6.463, 7.951, 10.878], [-0.331, 3.802, 11.31], [-4.07, 4.378, 11.338], [-4.176, 9.749, 12.223], [2.74, 3.753, 12.672], [0.68, 1.396, 13.096], [-5.089, 6.374, 13.346], [-2.314, 3.497, 13.574], [-3.024, 8.439, 14.58], [-0.3, 5.659, 14.747], [2.454, 2.954, 14.878], [-5.41, 8.887, 15.152], [-2.647, 6.091, 15.219], [0.078, 3.335, 15.401], [-0.548, 8.2, 16.458], [-3.307, 11.029, 16.389], [2.23, 5.454, 16.512], [-3.888, 7.685, 17.569], [1.709, 2.11, 17.656], [-1.104, 4.899, 17.68], [-1.78, 9.78, 18.812], [3.805, 4.202, 18.858], [0.994, 6.998, 18.883], [-1.381, 7.416, 19.418], [-4.138, 10.189, 19.405], [1.441, 4.633, 19.454], [-3.461, 5.341, 20.637], [-6.225, 8.106, 20.632], [-0.645, 2.538, 20.635], [-2.618, 8.966, 21.772], [2.986, 3.378, 21.798], [0.197, 6.181, 21.802]]}, "structure_relaxed_in_r2scan": {"lattice_angstrom": [[4.176, 4.176, 0.0], [-8.351, 8.351, 0.0], [3.406, -3.471, 41.138]], "species": ["Si", "Si", "Si", "Si", "Si", "Si", "Ca", "Ca", "Ca", "Ca", "Ca", "Ca", "As", "As", "As", "Ca", "Ga", "As", "Ga", "Ga", "Ca", "Ga", "Sb", "Sb", "Sb", "Sb", "Ga", "Ga", "Ga", "Ga", "As", "As", "As", "As", "Ga", "Ga", "Ga", "Ga", "Sb", "Sb", "Sb", "Sb", "Ga", "Ga", "Ga", "Ga", "As", "As", "As", "As", "Ga", "Ga", "Ga", "Ga", "Sb", "Sb", "Sb", "Sb", "Ga", "Ga", "Ga", "Ga", "As", "As", "As", "As", "Ga", "Ga", "Ga", "Ga", "Sb", "Sb", "Sb", "Sb", "Ga", "Ga", "Ga", "Ca", "Ga", "Ca", "Ca", "Ca", "As", "As", "As", "Ca", "As", "Ca", "Ca", "Ca", "Si", "Si", "Si", "Si", "Si", "Si", "Ca", "Ca", "Ca", "Ca", "Ca", "Ca", "Si", "Si", "Si", "Si", "Si", "Si", "Ca", "Ca", "Ca", "Ca", "Ca", "Ca"], "cartesian_positions_angstrom": [[-2.472, 4.776, -18.151], [-5.297, 7.573, -18.16], [0.255, 2.024, -18.169], [-4.802, 5.22, -17.558], [-7.663, 8.037, -17.522], [-2.082, 2.41, -17.484], [-5.611, 10.156, -16.5], [0.005, 4.456, -16.355], [-2.736, 7.355, -16.295], [-6.058, 6.714, -15.351], [-3.559, 3.814, -15.194], [-0.488, 1.114, -14.946], [-1.487, 5.57, -14.136], [1.646, 3.266, -14.043], [-1.525, 8.873, -13.261], [-4.309, 9.78, -13.272], [0.995, 5.597, -13.354], [-6.786, 8.316, -13.118], [-1.925, 6.89, -12.018], [1.593, 2.066, -11.798], [-2.169, 3.889, -11.854], [-6.162, 6.507, -11.637], [0.086, 6.151, -10.38], [-4.001, 6.347, -10.271], [-4.324, 10.44, -10.254], [-0.372, 2.071, -10.167], [0.025, 8.275, -8.74], [-0.003, 4.141, -8.633], [-4.204, 12.518, -8.646], [-4.159, 8.388, -8.621], [-2.058, 8.389, -7.298], [-6.271, 8.341, -7.29], [2.082, 4.183, -7.256], [-2.097, 4.2, -7.285], [-2.092, 6.288, -5.917], [-6.259, 6.273, -5.904], [-6.269, 10.434, -5.908], [2.086, 6.286, -5.908], [0.0, 6.264, -4.326], [-4.176, 6.264, -4.326], [-4.176, 10.439, -4.326], [0.0, 2.088, -4.326], [-4.176, 4.176, -2.748], [-4.176, 8.351, -2.748], [0.0, 0.0, -2.748], [0.0, 4.176, -2.748], [-2.088, 8.351, -1.374], [-6.264, 8.351, -1.374], [2.088, 4.176, -1.374], [-2.088, 4.176, -1.374], [-2.088, 6.264, 0.0], [-6.264, 6.264, 0.0], [-6.264, 10.439, 0.0], [2.088, 6.264, 0.0], [0.0, 6.264, 1.579], [-4.176, 6.264, 1.579], [-4.176, 10.439, 1.579], [0.0, 2.088, 1.579], [-4.176, 4.176, 3.158], [-4.176, 8.351, 3.158], [0.0, 0.0, 3.158], [0.0, 4.176, 3.158], [-2.088, 8.351, 4.531], [-6.264, 8.351, 4.531], [2.088, 4.176, 4.531], [-2.088, 4.176, 4.531], [-1.998, 6.301, 5.874], [-6.292, 6.259, 5.948], [-6.232, 10.451, 5.874], [2.018, 6.218, 5.903], [-0.01, 1.984, 7.393], [-4.084, 6.442, 7.465], [-0.012, 6.274, 7.611], [-4.235, 10.344, 7.585], [-0.852, 4.065, 8.89], [-3.285, 4.297, 8.892], [3.916, 4.158, 9.26], [-1.872, 9.602, 9.483], [-4.265, 8.088, 9.674], [1.724, 2.375, 9.909], [1.674, 5.857, 10.633], [-1.795, 6.48, 12.093], [-6.492, 7.942, 10.864], [-0.378, 3.794, 11.284], [-4.076, 4.379, 11.319], [-4.191, 9.703, 12.247], [2.75, 3.713, 12.644], [0.672, 1.379, 13.098], [-5.11, 6.34, 13.367], [-2.329, 3.498, 13.588], [-3.02, 8.417, 14.582], [-0.293, 5.661, 14.749], [2.464, 2.96, 14.865], [-5.412, 8.901, 15.133], [-2.643, 6.083, 15.236], [0.072, 3.331, 15.4], [-0.541, 8.192, 16.463], [-3.314, 11.033, 16.385], [2.237, 5.45, 16.509], [-3.895, 7.683, 17.579], [1.706, 2.113, 17.657], [-1.105, 4.889, 17.68], [-1.784, 9.776, 18.795], [3.806, 4.211, 18.842], [0.986, 6.988, 18.881], [-1.365, 7.43, 19.432], [-4.123, 10.21, 19.413], [1.455, 4.647, 19.472], [-3.453, 5.343, 20.646], [-6.213, 8.122, 20.63], [-0.642, 2.545, 20.648], [-2.611, 8.981, 21.788], [3.0, 3.378, 21.819], [0.191, 6.173, 21.844]]}}, {"contact_face": "(001)", "contact_strains_percent": [2.1, -6.3], "area_angstrom2": 69.7, "formula": "As16Ca26Ga36Sb21Si18", "electron_barrier_eV": -0.17, "hole_barrier_eV": 0.58, "interface_energy_J_per_m2": -0.42, "rough_electron_barriers_at_the_semiconductors_upper_and_lower_faces_from_the_field_in_its_middle_eV": [-0.23, -0.1], "k_mesh": [4, 2, 1], "largest_force_eV_per_angstrom": 0.053, "relaxation_settled": true, "thickest_mixed_layer_angstrom": 3.1, "contact_atoms": 44, "contact_atoms_over_3.6_angstrom_from_the_semiconductors": 23, "structure_from_the_learned_potential": {"lattice_angstrom": [[4.176, 4.176, 0.0], [-8.351, 8.351, 0.0], [1.93, -0.607, 42.529]], "species": ["Si", "Si", "Si", "Ca", "Ca", "Ca", "Ga", "Ga", "Ga", "Ga", "Ca", "Ca", "Ca", "Ca", "Sb", "Sb", "Sb", "Sb", "Ga", "Ga", "Ga", "Ga", "As", "As", "As", "As", "Ga", "Ga", "Ga", "Ga", "Sb", "Sb", "Sb", "Sb", "Ga", "Ga", "Ga", "Ga", "As", "As", "As", "As", "Ga", "Ga", "Ga", "Ga", "Sb", "Sb", "Sb", "Sb", "Ga", "Ga", "Ga", "Ga", "As", "As", "As", "As", "Ga", "Ga", "Ga", "Ga", "Sb", "Sb", "Sb", "Sb", "Ga", "Ga", "Ga", "Ga", "As", "As", "As", "As", "Ga", "Ga", "Ga", "Ga", "Sb", "Sb", "Sb", "Sb", "Ca", "Ca", "Ca", "Ca", "Sb", "Ca", "Ca", "Si", "Ca", "Si", "Si", "Si", "Si", "Si", "Ca", "Ca", "Ca", "Si", "Si", "Si", "Ca", "Ca", "Ca", "Si", "Si", "Si", "Ca", "Ca", "Ca", "Si", "Si", "Si", "Ca", "Ca", "Ca"], "cartesian_positions_angstrom": [[-0.153, 6.726, -15.196], [-4.425, 7.936, -15.116], [-0.297, 0.914, -15.104], [0.974, 3.703, -15.052], [-2.971, 5.243, -14.911], [-3.433, 10.725, -14.872], [-2.008, 2.366, -13.976], [-6.264, 9.275, -13.86], [-5.258, 6.618, -13.194], [-0.005, 5.522, -12.99], [-2.073, 8.14, -12.187], [2.251, 4.023, -11.582], [-2.085, 4.006, -11.38], [-6.227, 8.461, -10.938], [-4.047, 6.308, -10.497], [-3.984, 10.398, -10.315], [-0.02, 2.085, -10.29], [-0.045, 6.259, -10.282], [-4.233, 4.246, -8.715], [-4.087, 8.354, -8.656], [-4.209, 12.497, -8.627], [-0.021, 4.13, -8.632], [-2.07, 8.357, -7.261], [-6.239, 8.345, -7.306], [2.069, 4.177, -7.269], [-2.128, 4.199, -7.307], [-2.083, 6.259, -5.897], [-6.265, 6.287, -5.901], [-6.262, 10.429, -5.909], [2.082, 6.281, -5.91], [0.0, 6.264, -4.326], [-4.176, 6.264, -4.326], [-4.176, 10.439, -4.326], [0.0, 2.088, -4.326], [-4.176, 4.176, -2.748], [-4.176, 8.351, -2.748], [0.0, 0.0, -2.748], [0.0, 4.176, -2.748], [-2.088, 8.351, -1.374], [-6.264, 8.351, -1.374], [2.088, 4.176, -1.374], [-2.088, 4.176, -1.374], [-2.088, 6.264, 0.0], [-6.264, 6.264, 0.0], [-6.264, 10.439, 0.0], [2.088, 6.264, 0.0], [0.0, 6.264, 1.579], [-4.176, 6.264, 1.579], [-4.176, 10.439, 1.579], [0.0, 2.088, 1.579], [-4.176, 4.176, 3.158], [-4.176, 8.351, 3.158], [0.0, 0.0, 3.158], [0.0, 4.176, 3.158], [-2.088, 8.351, 4.531], [-6.264, 8.351, 4.531], [2.088, 4.176, 4.531], [-2.088, 4.176, 4.531], [-2.084, 6.268, 5.902], [-6.273, 6.263, 5.906], [-6.264, 10.436, 5.898], [2.087, 6.267, 5.899], [0.001, 2.074, 7.485], [-4.177, 6.266, 7.488], [0.005, 6.254, 7.493], [-4.188, 10.44, 7.502], [-4.137, 4.178, 9.052], [0.038, 4.158, 9.053], [-4.201, 8.347, 9.07], [4.131, 4.174, 9.076], [-2.075, 8.341, 10.398], [-2.026, 4.128, 10.425], [-6.324, 8.385, 10.458], [2.072, 4.187, 10.511], [-2.0, 6.217, 11.72], [-2.135, 10.444, 11.729], [2.001, 2.106, 11.885], [-2.064, 2.11, 11.899], [-4.133, 6.21, 13.249], [-4.268, 10.398, 13.534], [0.061, 6.281, 13.595], [-0.06, 2.112, 13.715], [-2.119, 8.318, 14.08], [-6.337, 8.209, 14.418], [-2.068, 4.402, 14.758], [2.066, 4.147, 14.758], [-5.474, 5.96, 16.5], [-0.245, 7.218, 17.386], [-0.163, 1.833, 17.376], [-2.985, 5.914, 17.455], [-4.226, 8.806, 17.486], [-7.23, 7.569, 17.568], [1.171, 4.606, 17.548], [-6.627, 8.767, 19.541], [-2.566, 7.253, 19.475], [1.649, 5.939, 19.498], [2.973, 3.232, 19.492], [-5.41, 5.958, 19.604], [-1.207, 4.552, 19.484], [-7.195, 7.384, 21.506], [-3.032, 5.943, 21.518], [1.159, 4.604, 21.506], [-4.31, 8.714, 21.497], [-0.171, 7.302, 21.479], [-0.15, 1.772, 21.481], [-6.681, 8.713, 23.462], [-2.512, 7.32, 23.476], [1.677, 5.966, 23.471], [2.961, 3.212, 23.481], [-5.383, 5.977, 23.502], [-1.186, 4.61, 23.516], [-7.239, 7.361, 25.43], [-3.009, 5.961, 25.476], [1.184, 4.637, 25.463], [-4.356, 8.686, 25.467], [-0.141, 7.386, 25.498], [-0.098, 1.795, 25.417]]}, "structure_relaxed_in_r2scan": {"lattice_angstrom": [[4.176, 4.176, 0.0], [-8.351, 8.351, 0.0], [1.936, -0.572, 42.5]], "species": ["Si", "Si", "Si", "Ca", "Ca", "Ca", "Ga", "Ga", "Ga", "Ga", "Ca", "Ca", "Ca", "Ca", "Sb", "Sb", "Sb", "Sb", "Ga", "Ga", "Ga", "Ga", "As", "As", "As", "As", "Ga", "Ga", "Ga", "Ga", "Sb", "Sb", "Sb", "Sb", "Ga", "Ga", "Ga", "Ga", "As", "As", "As", "As", "Ga", "Ga", "Ga", "Ga", "Sb", "Sb", "Sb", "Sb", "Ga", "Ga", "Ga", "Ga", "As", "As", "As", "As", "Ga", "Ga", "Ga", "Ga", "Sb", "Sb", "Sb", "Sb", "Ga", "Ga", "Ga", "Ga", "As", "As", "As", "As", "Ga", "Ga", "Ga", "Ga", "Sb", "Sb", "Sb", "Sb", "Ca", "Ca", "Ca", "Ca", "Sb", "Ca", "Ca", "Si", "Ca", "Si", "Si", "Si", "Si", "Si", "Ca", "Ca", "Ca", "Si", "Si", "Si", "Ca", "Ca", "Ca", "Si", "Si", "Si", "Ca", "Ca", "Ca", "Si", "Si", "Si", "Ca", "Ca", "Ca"], "cartesian_positions_angstrom": [[-0.126, 6.688, -15.166], [-4.439, 7.905, -15.125], [-0.305, 0.873, -15.081], [0.928, 3.656, -15.022], [-2.983, 5.21, -14.886], [-3.455, 10.663, -14.854], [-2.043, 2.341, -14.011], [-6.271, 9.238, -13.873], [-5.318, 6.658, -13.153], [-0.026, 5.484, -12.991], [-2.048, 8.142, -12.136], [2.254, 4.057, -11.596], [-2.027, 3.973, -11.406], [-6.226, 8.471, -10.912], [-4.015, 6.29, -10.514], [-3.998, 10.414, -10.283], [0.009, 2.088, -10.232], [-0.002, 6.26, -10.297], [-4.233, 4.216, -8.746], [-4.061, 8.34, -8.666], [-4.216, 12.5, -8.604], [-0.033, 4.162, -8.641], [-2.054, 8.363, -7.251], [-6.238, 8.342, -7.303], [2.055, 4.187, -7.26], [-2.135, 4.215, -7.306], [-2.08, 6.261, -5.904], [-6.264, 6.286, -5.908], [-6.262, 10.43, -5.918], [2.08, 6.295, -5.919], [0.0, 6.264, -4.326], [-4.176, 6.264, -4.326], [-4.176, 10.439, -4.326], [0.0, 2.088, -4.326], [-4.176, 4.176, -2.748], [-4.176, 8.351, -2.748], [0.0, 0.0, -2.748], [0.0, 4.176, -2.748], [-2.088, 8.351, -1.374], [-6.264, 8.351, -1.374], [2.088, 4.176, -1.374], [-2.088, 4.176, -1.374], [-2.088, 6.264, 0.0], [-6.264, 6.264, 0.0], [-6.264, 10.439, 0.0], [2.088, 6.264, 0.0], [0.0, 6.264, 1.579], [-4.176, 6.264, 1.579], [-4.176, 10.439, 1.579], [0.0, 2.088, 1.579], [-4.176, 4.176, 3.158], [-4.176, 8.351, 3.158], [0.0, 0.0, 3.158], [0.0, 4.176, 3.158], [-2.088, 8.351, 4.531], [-6.264, 8.351, 4.531], [2.088, 4.176, 4.531], [-2.088, 4.176, 4.531], [-2.082, 6.269, 5.907], [-6.27, 6.261, 5.912], [-6.262, 10.433, 5.902], [2.087, 6.267, 5.905], [0.004, 2.075, 7.481], [-4.174, 6.274, 7.482], [0.007, 6.262, 7.494], [-4.188, 10.44, 7.501], [-4.137, 4.192, 9.058], [0.04, 4.158, 9.054], [-4.203, 8.348, 9.082], [4.13, 4.176, 9.081], [-2.072, 8.355, 10.397], [-2.025, 4.134, 10.418], [-6.329, 8.387, 10.459], [2.073, 4.189, 10.507], [-2.011, 6.226, 11.716], [-2.128, 10.445, 11.746], [2.004, 2.107, 11.893], [-2.067, 2.113, 11.902], [-4.125, 6.231, 13.257], [-4.279, 10.397, 13.534], [0.055, 6.287, 13.562], [-0.057, 2.124, 13.686], [-2.109, 8.323, 14.112], [-6.352, 8.196, 14.462], [-2.069, 4.419, 14.807], [2.065, 4.165, 14.77], [-5.477, 5.915, 16.521], [-0.233, 7.214, 17.392], [-0.162, 1.867, 17.387], [-2.96, 5.929, 17.42], [-4.202, 8.821, 17.455], [-7.218, 7.617, 17.526], [1.212, 4.639, 17.53], [-6.656, 8.763, 19.525], [-2.561, 7.225, 19.451], [1.652, 5.944, 19.508], [2.99, 3.235, 19.484], [-5.414, 5.933, 19.593], [-1.198, 4.547, 19.487], [-7.172, 7.375, 21.487], [-3.017, 5.936, 21.503], [1.187, 4.598, 21.505], [-4.317, 8.698, 21.49], [-0.17, 7.292, 21.477], [-0.144, 1.76, 21.489], [-6.708, 8.694, 23.46], [-2.534, 7.319, 23.465], [1.66, 5.961, 23.476], [2.97, 3.209, 23.497], [-5.384, 5.976, 23.514], [-1.185, 4.604, 23.517], [-7.223, 7.352, 25.444], [-2.994, 5.958, 25.458], [1.177, 4.623, 25.448], [-4.369, 8.688, 25.475], [-0.134, 7.378, 25.496], [-0.074, 1.801, 25.423]]}}, {"contact_face": "(021)", "contact_strains_percent": [-0.2, -3.2], "area_angstrom2": 87.2, "formula": "As25Ca33Ga41Sb20Si24", "electron_barrier_eV": 0.06, "hole_barrier_eV": 0.35, "interface_energy_J_per_m2": -0.27, "rough_electron_barriers_at_the_semiconductors_upper_and_lower_faces_from_the_field_in_its_middle_eV": [0.3, -0.19], "depth_of_the_deepest_atom_whose_bonding_differs_from_the_bulks_angstrom": 4.3, "k_mesh": [4, 4, 1], "largest_force_eV_per_angstrom": 0.117, "relaxation_settled": true, "thickest_mixed_layer_angstrom": 2.6, "contact_atoms": 57, "contact_atoms_over_3.6_angstrom_from_the_semiconductors": 37, "structure_from_the_learned_potential": {"lattice_angstrom": [[4.176, 8.351, 0.0], [-8.351, 4.176, 0.0], [-2.522, 2.694, 41.193]], "species": ["Ca", "Ca", "Ca", "Si", "Si", "Si", "Si", "Si", "Si", "Ca", "Ca", "Ca", "Ca", "Ca", "Ca", "As", "As", "As", "As", "As", "Ca", "Ca", "Ga", "Ga", "Ga", "Ga", "Ga", "Sb", "Sb", "Sb", "Sb", "Sb", "Ga", "Ga", "Ga", "Ga", "Ga", "As", "As", "As", "As", "As", "Ga", "Ga", "Ga", "Ga", "Ga", "Sb", "Sb", "Sb", "Sb", "Sb", "Ga", "Ga", "Ga", "Ga", "Ga", "As", "As", "As", "As", "As", "Ga", "Ga", "Ga", "Ga", "Ga", "Sb", "Sb", "Sb", "Sb", "Sb", "Ga", "Ga", "Ga", "Ga", "Ga", "As", "As", "As", "As", "As", "Ga", "Ga", "Ga", "Ga", "Ga", "Sb", "Sb", "Sb", "Sb", "Sb", "Ga", "Ga", "Ga", "Ga", "Ga", "Ca", "Ga", "As", "As", "As", "Ca", "As", "As", "Ca", "Ca", "Ca", "Ca", "Ca", "Si", "Si", "Si", "Si", "Si", "Si", "Ca", "Ca", "Ca", "Ca", "Ca", "Ca", "Si", "Si", "Si", "Si", "Si", "Si", "Ca", "Ca", "Ca", "Ca", "Ca", "Ca", "Si", "Si", "Si", "Si", "Si", "Si", "Ca", "Ca", "Ca"], "cartesian_positions_angstrom": [[-3.201, 11.985, -18.518], [0.967, 6.403, -18.473], [-3.191, 5.034, -18.478], [-5.868, 6.052, -17.437], [2.537, 8.756, -17.355], [-1.674, 7.359, -17.217], [1.733, 4.053, -16.82], [-2.384, 2.611, -16.795], [-2.435, 9.577, -16.722], [-5.048, 3.654, -15.68], [-5.156, 10.522, -15.422], [0.243, 1.855, -15.235], [0.189, 8.897, -15.151], [-0.586, 5.235, -14.987], [-4.102, 7.38, -14.975], [-2.366, 3.091, -14.411], [-2.509, 9.989, -14.312], [-5.757, 5.322, -13.691], [1.853, 4.461, -13.406], [2.282, 8.037, -13.306], [-7.504, 3.712, -12.344], [-3.562, 4.368, -12.269], [-1.934, 6.767, -12.188], [-2.055, 1.724, -12.101], [-6.138, 6.835, -11.836], [-2.133, 9.157, -11.838], [2.03, 6.167, -11.727], [-0.079, 10.356, -10.434], [-0.0, 2.128, -10.392], [-0.117, 6.288, -10.264], [-4.038, 6.488, -10.215], [-4.163, 10.255, -10.155], [-4.186, 4.2, -8.778], [-8.318, 4.181, -8.737], [-0.049, 4.185, -8.702], [0.018, 8.342, -8.663], [-4.164, 8.344, -8.423], [-6.248, 4.19, -7.339], [2.025, 4.167, -7.253], [2.119, 8.368, -7.326], [-2.121, 4.155, -7.324], [-2.033, 8.378, -7.208], [-2.081, 10.483, -5.891], [-6.269, 6.251, -5.9], [2.083, 6.286, -5.909], [-2.088, 2.087, -5.915], [-2.084, 6.242, -5.901], [-4.176, 2.088, -4.326], [-4.176, 6.264, -4.326], [-4.176, 10.439, -4.326], [0.0, 2.088, -4.326], [0.0, 6.264, -4.326], [-4.176, 4.176, -2.748], [-4.176, 8.351, -2.748], [0.0, 0.0, -2.748], [0.0, 4.176, -2.748], [0.0, 8.351, -2.748], [-6.264, 4.176, -1.374], [2.088, 4.176, -1.374], [2.088, 8.351, -1.374], [-2.088, 4.176, -1.374], [-2.088, 8.351, -1.374], [-2.088, 10.439, 0.0], [-6.264, 6.264, 0.0], [2.088, 6.264, 0.0], [-2.088, 2.088, 0.0], [-2.088, 6.264, 0.0], [-4.176, 2.088, 1.579], [-4.176, 6.264, 1.579], [-4.176, 10.439, 1.579], [0.0, 2.088, 1.579], [0.0, 6.264, 1.579], [-4.176, 4.176, 3.158], [-4.176, 8.351, 3.158], [0.0, 0.0, 3.158], [0.0, 4.176, 3.158], [0.0, 8.351, 3.158], [-6.264, 4.176, 4.531], [2.088, 4.176, 4.531], [2.088, 8.351, 4.531], [-2.088, 4.176, 4.531], [-2.088, 8.351, 4.531], [-2.003, 10.434, 5.914], [-6.262, 6.294, 5.921], [2.198, 6.253, 5.864], [-2.16, 2.082, 5.945], [-2.187, 6.264, 5.907], [0.036, 6.259, 7.34], [-4.234, 6.353, 7.582], [-4.068, 10.23, 7.489], [-0.042, 2.073, 7.481], [-4.193, 2.113, 7.669], [-0.353, 4.233, 8.943], [-4.132, 12.386, 8.966], [0.187, 8.23, 9.122], [-3.73, 8.132, 9.669], [-4.454, 4.297, 9.217], [2.191, 5.504, 9.738], [-2.284, 4.924, 10.316], [2.25, 8.291, 10.542], [-6.491, 3.969, 10.61], [-1.496, 7.4, 10.802], [0.23, 2.25, 11.052], [-6.116, 8.31, 12.33], [-2.198, 3.33, 12.249], [0.348, 9.344, 12.637], [-4.535, 11.339, 12.819], [-0.323, 5.543, 12.923], [-4.821, 4.588, 12.876], [-3.335, 8.142, 13.005], [-1.984, 10.462, 14.339], [2.231, 4.968, 14.55], [-2.056, 3.643, 14.558], [1.44, 7.184, 14.92], [-2.795, 5.817, 15.023], [-6.919, 4.273, 15.033], [-1.184, 1.191, 16.044], [-5.46, 6.72, 16.092], [-1.205, 8.151, 16.138], [-4.34, 3.351, 16.354], [-0.095, 4.8, 16.406], [-4.209, 10.329, 16.347], [1.45, 7.173, 17.4], [-6.938, 4.348, 17.486], [-2.777, 5.771, 17.459], [0.711, 9.36, 18.197], [0.695, 2.367, 18.209], [-3.491, 7.962, 18.222], [2.238, 4.739, 19.344], [-1.95, 10.296, 19.375], [-1.946, 3.348, 19.327], [-5.009, 5.55, 19.507], [-0.82, 6.959, 19.501], [3.346, 8.331, 19.509], [0.719, 9.294, 20.633], [0.716, 2.322, 20.636], [-3.474, 7.896, 20.648], [-4.195, 3.156, 21.392], [-0.01, 4.526, 21.322], [-4.202, 10.091, 21.473], [1.48, 6.898, 22.54], [-6.852, 4.095, 22.523], [-2.644, 5.528, 22.477]]}, "structure_relaxed_in_r2scan": {"lattice_angstrom": [[4.176, 8.351, 0.0], [-8.351, 4.176, 0.0], [-2.527, 2.725, 41.218]], "species": ["Ca", "Ca", "Ca", "Si", "Si", "Si", "Si", "Si", "Si", "Ca", "Ca", "Ca", "Ca", "Ca", "Ca", "As", "As", "As", "As", "As", "Ca", "Ca", "Ga", "Ga", "Ga", "Ga", "Ga", "Sb", "Sb", "Sb", "Sb", "Sb", "Ga", "Ga", "Ga", "Ga", "Ga", "As", "As", "As", "As", "As", "Ga", "Ga", "Ga", "Ga", "Ga", "Sb", "Sb", "Sb", "Sb", "Sb", "Ga", "Ga", "Ga", "Ga", "Ga", "As", "As", "As", "As", "As", "Ga", "Ga", "Ga", "Ga", "Ga", "Sb", "Sb", "Sb", "Sb", "Sb", "Ga", "Ga", "Ga", "Ga", "Ga", "As", "As", "As", "As", "As", "Ga", "Ga", "Ga", "Ga", "Ga", "Sb", "Sb", "Sb", "Sb", "Sb", "Ga", "Ga", "Ga", "Ga", "Ga", "Ca", "Ga", "As", "As", "As", "Ca", "As", "As", "Ca", "Ca", "Ca", "Ca", "Ca", "Si", "Si", "Si", "Si", "Si", "Si", "Ca", "Ca", "Ca", "Ca", "Ca", "Ca", "Si", "Si", "Si", "Si", "Si", "Si", "Ca", "Ca", "Ca", "Ca", "Ca", "Ca", "Si", "Si", "Si", "Si", "Si", "Si", "Ca", "Ca", "Ca"], "cartesian_positions_angstrom": [[-3.211, 11.973, -18.536], [0.968, 6.376, -18.504], [-3.196, 5.019, -18.501], [-5.872, 6.034, -17.451], [2.521, 8.753, -17.371], [-1.685, 7.361, -17.246], [1.728, 4.047, -16.85], [-2.389, 2.62, -16.855], [-2.441, 9.578, -16.76], [-5.065, 3.638, -15.68], [-5.178, 10.508, -15.393], [0.233, 1.846, -15.248], [0.19, 8.901, -15.148], [-0.584, 5.186, -15.031], [-4.117, 7.373, -14.982], [-2.38, 3.067, -14.438], [-2.525, 9.946, -14.307], [-5.769, 5.315, -13.695], [1.844, 4.47, -13.347], [2.26, 8.066, -13.276], [-7.536, 3.718, -12.343], [-3.595, 4.348, -12.294], [-1.955, 6.787, -12.139], [-2.045, 1.768, -12.079], [-6.156, 6.811, -11.83], [-2.141, 9.206, -11.772], [2.04, 6.2, -11.702], [-0.06, 10.354, -10.399], [0.012, 2.119, -10.365], [-0.111, 6.307, -10.245], [-4.046, 6.472, -10.21], [-4.178, 10.265, -10.121], [-4.186, 4.194, -8.782], [-8.304, 4.177, -8.726], [-0.046, 4.198, -8.698], [0.028, 8.345, -8.635], [-4.165, 8.332, -8.408], [-6.238, 4.187, -7.33], [2.018, 4.162, -7.245], [2.133, 8.365, -7.313], [-2.121, 4.157, -7.324], [-2.031, 8.377, -7.196], [-2.082, 10.481, -5.888], [-6.267, 6.244, -5.898], [2.084, 6.283, -5.907], [-2.087, 2.091, -5.914], [-2.084, 6.239, -5.9], [-4.176, 2.088, -4.326], [-4.176, 6.264, -4.326], [-4.176, 10.439, -4.326], [0.0, 2.088, -4.326], [0.0, 6.264, -4.326], [-4.176, 4.176, -2.748], [-4.176, 8.351, -2.748], [0.0, 0.0, -2.748], [0.0, 4.176, -2.748], [0.0, 8.351, -2.748], [-6.264, 4.176, -1.374], [2.088, 4.176, -1.374], [2.088, 8.351, -1.374], [-2.088, 4.176, -1.374], [-2.088, 8.351, -1.374], [-2.088, 10.439, 0.0], [-6.264, 6.264, 0.0], [2.088, 6.264, 0.0], [-2.088, 2.088, 0.0], [-2.088, 6.264, 0.0], [-4.176, 2.088, 1.579], [-4.176, 6.264, 1.579], [-4.176, 10.439, 1.579], [0.0, 2.088, 1.579], [0.0, 6.264, 1.579], [-4.176, 4.176, 3.158], [-4.176, 8.351, 3.158], [0.0, 0.0, 3.158], [0.0, 4.176, 3.158], [0.0, 8.351, 3.158], [-6.264, 4.176, 4.531], [2.088, 4.176, 4.531], [2.088, 8.351, 4.531], [-2.088, 4.176, 4.531], [-2.088, 8.351, 4.531], [-2.002, 10.436, 5.926], [-6.25, 6.29, 5.914], [2.206, 6.249, 5.869], [-2.161, 2.079, 5.94], [-2.176, 6.261, 5.905], [0.045, 6.258, 7.338], [-4.209, 6.348, 7.56], [-4.073, 10.204, 7.489], [-0.03, 2.051, 7.45], [-4.183, 2.111, 7.674], [-0.31, 4.206, 8.915], [-4.134, 12.381, 8.95], [0.185, 8.222, 9.124], [-3.765, 8.103, 9.648], [-4.444, 4.295, 9.218], [2.182, 5.553, 9.772], [-2.242, 4.92, 10.28], [2.265, 8.322, 10.53], [-6.5, 3.949, 10.591], [-1.508, 7.378, 10.79], [0.243, 2.246, 11.046], [-6.106, 8.349, 12.361], [-2.207, 3.33, 12.247], [0.363, 9.327, 12.639], [-4.524, 11.342, 12.798], [-0.347, 5.54, 12.908], [-4.834, 4.564, 12.855], [-3.332, 8.121, 12.98], [-2.007, 10.44, 14.351], [2.188, 4.966, 14.574], [-2.038, 3.632, 14.56], [1.432, 7.198, 14.923], [-2.803, 5.812, 15.027], [-6.924, 4.265, 15.038], [-1.184, 1.199, 16.042], [-5.482, 6.717, 16.079], [-1.22, 8.162, 16.131], [-4.334, 3.351, 16.335], [-0.112, 4.806, 16.415], [-4.23, 10.323, 16.348], [1.425, 7.189, 17.398], [-6.951, 4.344, 17.487], [-2.799, 5.788, 17.456], [0.708, 9.364, 18.202], [0.694, 2.359, 18.22], [-3.495, 7.965, 18.229], [2.226, 4.75, 19.33], [-1.956, 10.308, 19.373], [-1.955, 3.362, 19.323], [-5.018, 5.561, 19.524], [-0.832, 6.977, 19.5], [3.336, 8.336, 19.524], [0.7, 9.31, 20.631], [0.698, 2.345, 20.637], [-3.481, 7.92, 20.648], [-4.206, 3.166, 21.414], [-0.024, 4.543, 21.344], [-4.212, 10.107, 21.487], [1.471, 6.919, 22.539], [-6.868, 4.126, 22.522], [-2.655, 5.549, 22.472]]}}], "notes_on_the_results": {"notes": ["in cells 1 and 3 the two interfaces together are rich in the semiconductor's anions, as the search could choose among a face's endings and add atoms; a real contact with fewer to draw on could have another barrier", "at electron barriers under 0.19 eV the Fermi level is inside r²SCAN's own conduction band, whose electrons may hold the barrier up", "in all of its cells the two crystals have mixed, so the interface isn't abrupt: the barrier there is that of the mixed layer found, and not of the contact's own crystal and face, and the interface energy includes the heat of that reaction, as far as this thin cell and short search let it go", "the search could add or remove atoms at the chemical potentials given, as if from a reservoir, and the interface energy includes what that gained; had the two crystals been their only source, with pure elements left over or the alloy's proportions shifted, the same cells would give 0.26 J/m², or less if those elements reacted in turn", "along (001) this ordered alloy is a stack of pure planes, and the search tried only three of each face's four endings, so which parent compound's layer meets the contact, and a surplus of up to a plane, may come from that limit or from only a slight preference"]}, "run_times": ["structure search with the learned potential PET-MAD, 3 runs (114 to 143 atoms): 557 to 661 s each on 16 vCPUs (AMD EPYC).", "r²SCAN relaxation in our DFT code, 3 runs (114 to 143 atoms): 149 to 231 s each on 16 vCPUs (AMD EPYC).", "r²SCAN single point in our DFT code (114 atoms): 248 s on 16 vCPUs (AMD EPYC).", "r²SCAN single point in our DFT code (117 atoms): 99 s on 16 vCPUs (AMD EPYC).", "r²SCAN single point in our DFT code (143 atoms): 219 s on 60 vCPUs (Intel Xeon)."]}